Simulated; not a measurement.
{"material": "amorphous Sb₃₃Se₃₆Te₃₁", "nominal_atomic_percent": {"Sb": 33.0, "Se": 36.0, "Te": 31.0}, "how_its_cells_were_made": "A learned potential (a NEP) cooled 6 melts of about 100 atoms (starting temperature 1200 K) at 0.7 K/ps, under 0.3 GPa, and another, PET-MAD, annealed them. VASP, in r²SCAN+rVV10 without spin, then relaxed each glass's atoms and volume at 0 K. The melts were cooled under a load, which was chosen to bring six trial glasses near their measured densities. So fast a quench leaves more disorder than a real glass has, and the composition may really crystallise or unmix.", "cell": "Number 4 of 6. One cell's values scatter about the glass's.", "atoms_in_the_cell": {"Sb": 34, "Se": 37, "Te": 32}, "structure": {"method": "A learned potential's quench, last relaxed in r²SCAN+rVV10 by our DFT code.", "cubic_cell_side_angstrom": 15.054, "positions_angstrom": {"Sb": [[4.76, 3.29, 4.22], [8.48, 1.15, 13.6], [14.37, 6.2, 2.41], [2.83, 3.78, 0.85], [14.09, 7.96, 8.27], [2.21, 11.41, 8.28], [14.26, 0.42, 1.89], [10.81, 14.53, 11.35], [10.84, 8.39, 4.27], [1.82, 7.67, 14.89], [12.88, 13.15, 8.27], [7.02, 3.9, 8.84], [13.71, 6.28, 11.88], [11.94, 10.57, 11.29], [1.03, 4.07, 8.99], [5.75, 7.54, 12.52], [5.93, 8.16, 7.15], [7.93, 13.85, 8.57], [14.85, 13.15, 11.71], [9.45, 1.79, 6.52], [11.9, 4.31, 8.59], [11.48, 12.79, 3.78], [4.6, 3.67, 12.7], [2.39, 0.28, 7.31], [9.31, 5.97, 11.96], [5.84, 14.62, 5.4], [2.77, 10.94, 4.51], [5.81, 0.76, 1.36], [10.86, 3.95, 1.02], [2.33, 0.43, 13.58], [3.34, 6.97, 3.75], [7.21, 11.25, 3.9], [9.63, 11.03, 0.89], [12.7, 2.78, 4.75]], "Se": [[8.73, 0.75, 9.97], [3.55, 7.53, 8.08], [3.38, 0.34, 4.82], [0.65, 2.19, 7.09], [0.7, 8.49, 2.06], [10.52, 12.54, 9.66], [8.25, 9.37, 2.44], [13.2, 3.37, 2.05], [9.13, 3.82, 10.42], [13.8, 14.87, 10.0], [13.41, 7.97, 4.9], [5.49, 3.48, 1.7], [11.94, 14.5, 1.04], [11.64, 11.08, 5.9], [3.51, 6.15, 12.49], [14.83, 15.0, 13.59], [11.98, 10.91, 2.04], [9.44, 14.28, 6.44], [2.7, 11.7, 0.37], [4.56, 9.43, 3.51], [10.35, 1.96, 4.07], [5.8, 0.28, 7.86], [4.22, 11.68, 6.57], [12.39, 12.58, 12.89], [13.98, 11.08, 9.55], [8.39, 1.13, 1.11], [9.1, 13.7, 13.17], [2.04, 4.21, 3.25], [11.95, 1.81, 7.46], [5.04, 2.95, 10.22], [10.73, 5.77, 4.1], [6.97, 1.68, 4.38], [2.13, 2.76, 12.44], [8.96, 13.06, 3.02], [0.15, 13.08, 2.67], [2.39, 1.14, 1.07], [13.99, 0.54, 4.48]], "Te": [[11.5, 1.45, 14.5], [14.01, 3.47, 10.79], [6.51, 10.38, 8.95], [5.88, 5.9, 4.65], [0.2, 5.31, 14.85], [11.76, 7.24, 9.99], [6.86, 6.65, 9.37], [9.96, 5.17, 6.55], [8.61, 9.7, 12.05], [8.63, 10.86, 6.55], [14.27, 5.3, 7.1], [7.28, 5.46, 13.84], [0.6, 13.17, 6.63], [0.86, 7.29, 10.31], [4.16, 6.6, 1.08], [10.3, 8.7, 14.17], [2.47, 13.86, 10.38], [5.44, 9.15, 14.84], [1.67, 8.79, 6.74], [9.41, 8.14, 6.8], [3.22, 13.12, 2.45], [5.82, 12.57, 1.37], [1.0, 10.39, 12.81], [14.11, 10.44, 5.03], [4.53, 12.46, 11.78], [4.21, 9.98, 10.61], [0.14, 11.69, 0.42], [5.61, 0.56, 13.59], [13.59, 9.18, 13.37], [11.35, 4.41, 13.23], [11.77, 6.9, 1.42], [6.91, 11.26, 13.65]]}}, "density": {"method": "The volume that VASP's r²SCAN+rVV10 gave after the learned potential's quench.", "known_error": "It was about 4% under the measured density in 32 chalcogenide glasses and films.", "g_per_cm3": 5.43}, "thermal_conductivity": {"method": "Calculated by the harmonic theory of Allen and Feldman, in r²SCAN+rVV10 without spin, by our plane-wave PAW DFT code. That relaxed the cell's atoms again at its volume, to 0.003 eV/Å, and found its force constants by perturbation theory, at 300 eV and Γ. They were interpolated to 4×4×4 wavevectors. The long-ranged forces of the Born charges are left out in this cell, where the filled and empty levels at that k-point, which may be a defect's, lie within 0.5 eV, and the levels there are smeared by 0.05 eV. A mode's diffusivity sums its couplings to the others by the heat flux, and we gave that sum's delta function a Gaussian's standard deviation of 0.29 meV, which is four spacings of the lower half of the modes. The modes have Bose–Einstein statistics, and the structure is frozen at every temperature. Anharmonicity, the long free paths of sound waves, any electrons' heat and a film's interfaces are left out.", "known_error": "It usually reads low, and it failed its check on changes. For about 35 chalcogenide glasses and films at room temperature, it gave a median of about 0.75 of the measured value, and 0.6 to 1.15 for eight in ten. Most bulk selenides read about 0.7, as did Ge₂Sb₂Te₅, the best-measured film, while one laboratory's films and two Te-rich glasses mostly read high. It followed the changes among bulk Ge–Ga–Se glasses, but among like tellurides it did worse than assuming none. Other temperatures are unchecked, and many such glasses soften or crystallise below 600 K.", "cautions": ["Some of these results are doubtful; see the notes after them."], "at_300_k_w_per_m_k": 0.17, "along_x_y_and_z_at_300_k_w_per_m_k": [0.179, 0.175, 0.156], "by_temperature_w_per_m_k": {"100 K": 0.158, "150 K": 0.165, "200 K": 0.168, "250 K": 0.169, "300 K": 0.17, "400 K": 0.171, "500 K": 0.171, "600 K": 0.171}, "notes_on_the_results": {"cautions": ["In this cell, some interpolated modes away from Γ are imaginary, and are left out.", "In this cell, halving or doubling the Gaussian changes the value at 100 K by 10%."]}}, "run_times": ["r²SCAN+rVV10 relaxation, perturbation theory and Allen–Feldman sums in our DFT code (103 atoms): 3,530 s on 16 vCPUs (AMD EPYC)."]}